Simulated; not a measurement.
{"formula": "La2PdPt3Sb4", "space_group": "P-4m2", "property": "relaxed structure and formation energy", "method": {"name": "r²SCAN", "program": "our DFT code", "known_error": "On compounds other than oxides and halides in our tests, it missed measured formation enthalpies by 0.06 eV per atom and volumes by 1.6% on average. Its competing phases and elements may have used any of our builds. Put on one zero, their energies agreed within 0.13 meV per atom in nine of ten, but about one magnetic run in fifty ended in another state."}, "notes": ["A learned potential took the relaxation's first steps, and DFT finished it. No distortion of lower symmetry was looked for, except any that an order of spins or orbitals brings, so the crystal may be unstable against one.", "The values with spin–orbit coupling rest on a further run, with no atom moved. All the others leave it out. In our tests on six compounds, our DFT code and VASP differed by 0.01 eV per atom on average in the coupling's effect on the formation energy.", "The hull is built from a list of measured and predicted phases of these elements, in the same method. Most of those were relaxed by a learned potential and then loosely by DFT, which in a few left the potential's cell as it was.", "In our tests the cohesive energies of 22 transition metals missed by 0.4 eV per atom on average, and a compound carries its elements' errors in proportion.", "The states at the Fermi level are averaged over about 0.1 eV.", "A label such as Pt1 counts that element's sites, in the structure's order.", "Our list of phases has no other structure of this formula, so none was compared."], "structure": {"cell": {"a": 4.697, "c": 10.434}, "sites": [["La", "2g", 0, 0.5, 0.239], ["Pd", "1a", 0, 0, 0], ["Pt", "1b", 0.5, 0.5, 0], ["Pt", "2g", 0, 0.5, 0.6228], ["Sb", "1c", 0.5, 0.5, 0.5], ["Sb", "1d", 0, 0, 0.5], ["Sb", "2g", 0, 0.5, 0.873]], "relaxed_in": "r²SCAN", "before_relaxation": {"source": "a calculated one from the Alexandria database", "space_group": "P-4m2", "cell": {"a": 4.709, "c": 10.524}, "sites": [["La", "2g", 0, 0.5, 0.2395], ["Pd", "1a", 0, 0, 0], ["Pt", "1b", 0.5, 0.5, 0], ["Pt", "2g", 0, 0.5, 0.6244], ["Sb", "1c", 0.5, 0.5, 0.5], ["Sb", "1d", 0, 0, 0.5], ["Sb", "2g", 0, 0.5, 0.873]]}}, "values": {"formation_energy_eV_per_atom": -0.989, "energy_above_hull_meV_per_atom": 13, "cohesive_energy_eV_per_atom": 4.91, "band_gap_eV": 0.0, "states_at_fermi_level_per_eV_per_atom": 0.28, "unenhanced_sommerfeld_coefficient_mJ_per_K2_per_mol_of_atoms": 0.65, "density_g_per_cm3": 10.51, "volume_Å3_per_atom": 23.02, "magnetic_order": "none", "formation_energy_with_spin_orbit_eV_per_atom": -0.966, "band_gap_with_spin_orbit_eV": 0.0, "states_at_fermi_level_with_spin_orbit_per_eV_per_atom": 0.29, "dimensions_of_bonding": 3, "is_polar": false, "nearest_neighbours_Å": {"Pt–Sb": 2.61, "Pd–Sb": 2.7, "La–Pd": 3.43}, "neighbours": {"La": "2 Pd at 3.43 Å, 6 Pt (2 at 3.43 and 4 at 3.62 Å) and 8 Sb (4 at 3.52 and 4 at 3.60 Å) [1 more Sb at 3.82 Å]", "Pd": "4 Sb at 2.70 Å, 4 Pt at 3.32 Å and 4 La at 3.43 Å", "Pt1": "4 Sb at 2.70 Å, 4 Pd at 3.32 Å and 4 La at 3.43 Å", "Pt2": "5 Sb (1 at 2.61 and 4 at 2.68 Å) and 4 La at 3.62 Å", "Sb1 and Sb2": "4 Pt at 2.68 Å, 4 Sb at 3.32 Å and 4 La at 3.60 Å", "Sb3": "3 Pt (1 at 2.61 and 2 at 2.70 Å), 2 Pd at 2.70 Å and 4 La at 3.52 Å [1 more La at 3.82 Å]"}, "lowest_mixture_of_other_formulas": [{"formula": "LaPtSb", "space_group": "P6_3mc", "share_of_atoms": 0.588, "formation_energy_eV_per_atom": -1.339, "structure_is_by_analogy": true}, {"formula": "PtSb2", "space_group": "Pa-3", "share_of_atoms": 0.25, "formation_energy_eV_per_atom": -0.53, "structure_is_from": "the Materials Project"}, {"formula": "Pd8Sb3", "space_group": "R-3c", "share_of_atoms": 0.138, "formation_energy_eV_per_atom": -0.45, "structure_is_from": "the Materials Project"}, {"formula": "LaPt5", "space_group": "P6/mmm", "share_of_atoms": 0.025, "formation_energy_eV_per_atom": -0.83, "structure_is_from": "the Materials Project"}], "energy_above_that_mixture_meV_per_atom": 13}, "notes_on_the_results": {"notes": ["The formation energy is relative to double hcp La, fcc Pd (ferromagnetic in r²SCAN, unlike the real metal; the moments lower that metal by about 10 meV per Pd atom), fcc Pt and rhombohedral Sb.", "No lower state came from starting with parallel spins.", "Its electrons could fill whole bands, but these overlap the next by at least 1.89 eV."]}, "run_times": {"relaxation_and_ground_state": ["The learned potential PET-MAD, first guess at the structure, which DFT may not use (10 atoms): 16 s on 4 vCPUs (AMD EPYC).", "Our DFT code, r²SCAN single point, 5 runs (10 atoms): from 15 s (75 k-points, spin-polarised) to 32 s (384 k-points) on 4 vCPUs (AMD EPYC), summing to 1.7 min.", "Our DFT code, r²SCAN relaxation (10 atoms, 192 k-points, 5 steps): 13 s on 16 vCPUs (AMD EPYC).", "Our DFT code, r²SCAN single point with band energies (10 atoms, 196 k-points, bands at 121 k-points): 16 s on 16 vCPUs (AMD EPYC).", "Our DFT code, r²SCAN single point with density of states (10 atoms, 72 k-points, 576-point k-mesh for the density of states): 23 s on 4 vCPUs (AMD EPYC).", "Our DFT code, r²SCAN+SOC single point with density of states (10 atoms, 72 k-points, 576-point k-mesh for the density of states): 29 s on 16 vCPUs (AMD EPYC).", "Together these used 25 vCPU-minutes."]}}